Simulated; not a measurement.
{"formula": "AsSe2", "space_group": "C2", "property": "Seebeck coefficient against doping and temperature", "of": {"carriers": "holes"}, "method": {"name": "Boltzmann equation at a constant relaxation time, on r²SCAN's bands with spin–orbit coupling and without rVV10", "program": "The DFT code and BoltzTraP2 26.3.1", "known_error": "In our only tests with gaps over 1 eV in r²SCAN, on three oxides and TiCoSb, whose gaps reach 2.2 eV, it fell short of all 14 measured coefficients, typically by a third. Our checks add no k-points between the lines that a note describes, so a value can occasionally be off by several times what they show, above all where many bands cross near an edge, as in a supercell."}, "notes": ["Each mass is that of one parabolic band with as many holes and the same conductivity or Seebeck coefficient.", "While one sign of carrier conducts, the coefficient depends on how the relaxation time changes with energy, and not on its length. The second set of values has scattering in proportion to the density of states, which in doped crystals missed measurements by more, nearly always falling short, and sometimes had the wrong sign.", "The highest power factor is sought among the dopings of 10¹⁷ to 10²¹ per cm³ that give the coefficient the carriers' own sign, and leave the Fermi level within 0.5 eV of the gap.", "Doping only moves the Fermi level in the static crystal's bands, which is crude at 10²¹ per cm³. Phonon drag and polarons are left out, and whether the crystal can be so doped or so heated isn't calculated.", "The remaining notes are on the crystal's structure and ground state.", "The gap in r²SCAN+rVV10 is typically 20 to 30% too narrow, by our tests."], "caution": "Some of these results are doubtful; see the notes after them.", "values": {"net_doping_per_cm3": [1e+18, 1e+19, 1e+20, 1e+21], "seebeck_coefficient_microvolt_per_K": {"300 K": [527, 331, 147, 46], "600 K": [618, 420, 229, 83], "900 K": [666, 476, 282, 112]}, "seebeck_coefficient_with_scattering_by_density_of_states_microvolt_per_K": {"300 K": [480, 286, 112, 11], "600 K": [564, 366, 174, 26], "900 K": [607, 414, 219, 48]}, "seebeck_coefficient_by_axis_microvolt_per_K": {"best conducting": {"300 K": [527, 330, 145, 51], "600 K": [612, 414, 222, 92], "900 K": [660, 466, 271, 123]}, "second": {"300 K": [530, 334, 150, 40], "600 K": [625, 427, 236, 73], "900 K": [676, 486, 292, 99]}, "third": {"300 K": [485, 289, 116, 54], "600 K": [611, 415, 235, 107], "900 K": [564, 496, 307, 147]}}, "conductivity_over_relaxation_time_1e18_per_ohm_m_s": {"300 K": [0.054, 0.54, 5.1, 39], "600 K": [0.048, 0.47, 4.6, 36], "900 K": [0.042, 0.41, 4.0, 32]}, "conductivity_over_relaxation_time_by_axis_1e18_per_ohm_m_s": {"best conducting": {"300 K": [0.086, 0.86, 8.2, 58], "600 K": [0.074, 0.74, 7.1, 55], "900 K": [0.062, 0.62, 6.0, 50]}, "second": {"300 K": [0.072, 0.72, 6.9, 56], "600 K": [0.066, 0.66, 6.4, 51], "900 K": [0.06, 0.59, 5.8, 44]}, "third": {"300 K": [0.0034, 0.033, 0.24, 2.2], "600 K": [0.0024, 0.024, 0.22, 2.1], "900 K": [0.0023, 0.021, 0.21, 2.0]}}, "undoped_seebeck_coefficient_microvolt_per_K": {"600 K": 280, "900 K": 192}, "undoped_seebeck_coefficient_with_scattering_by_density_of_states_microvolt_per_K": {"600 K": 522, "900 K": 352}, "undoped_seebeck_coefficient_by_axis_microvolt_per_K": {"best conducting": {"600 K": 300, "900 K": 214}, "second": {"600 K": 738, "900 K": 483}, "third": {"600 K": -1068, "900 K": -754}}, "undoped_conductivity_over_relaxation_time_1e18_per_ohm_m_s": {"600 K": 5.2e-05, "900 K": 0.0055}, "undoped_conductivity_over_relaxation_time_by_axis_1e18_per_ohm_m_s": {"best conducting": {"600 K": 7.2e-05, "900 K": 0.0078}, "second": {"600 K": 6.3e-05, "900 K": 0.0065}, "third": {"600 K": 2.2e-05, "900 K": 0.0022}}, "undoped_carriers_of_each_sign_per_cm3": {"600 K": 680000000000000.0, "900 K": 8.3e+16}, "fermi_level_below_the_valence_band_top_eV": {"300 K": [-0.09, -0.03, 0.05, 0.24], "600 K": [-0.25, -0.13, 0.01, 0.22], "900 K": [-0.42, -0.24, -0.06, 0.19]}, "conductivity_mass_in_electron_masses": {"300 K": [0.52, 0.53, 0.55, 0.73], "600 K": [0.59, 0.59, 0.61, 0.78], "900 K": [0.68, 0.69, 0.71, 0.88]}, "seebeck_mass_in_electron_masses": {"300 K": [1.3, 1.3, 1.3, 1.5], "600 K": [1.3, 1.3, 1.3, 1.5], "900 K": [1.4, 1.4, 1.4, 1.4]}, "highest_power_factor_over_relaxation_time_1e10_W_per_m_K2_s": {"300 K": 11, "600 K": 29, "900 K": 45}, "doping_at_that_power_factor_per_cm3": {"300 K": 9e+19, "600 K": 4e+20, "900 K": 5e+20}, "seebeck_coefficient_at_that_power_factor_microvolt_per_K": {"300 K": 152, "600 K": 136, "900 K": 158}, "gap_of_these_bands_eV": 1.27}, "structure": {"cell": {"a": 15.449, "b": 4.167, "c": 11.925, "beta": 124.1}, "sites": [["As", "4c", 0.1322, 0, 0.4403], ["As", "4c", 0.1841, 0.9133, 0.059], ["Se", "4c", 0.0333, 0.2789, 0.932], ["Se", "4c", 0.0916, 0.3678, 0.5662], ["Se", "4c", 0.168, 0.7924, 0.8515], ["Se", "4c", 0.2039, 0.3793, 0.3512]], "relaxed_in": "r²SCAN+rVV10", "starting_structure": "a calculated one from the Alexandria database"}, "ground_state": {"method": "r²SCAN+rVV10", "program": "dft", "energy_above_hull_meV_per_atom": 15, "magnetic_order": "none"}, "notes_on_the_results": {"notes": ["The bands have a gap of 1.27 eV, against a gap of 1.30 eV without spin–orbit coupling.", "Within 0.3 eV of their top, the valence bands have maxima at a point near k = (1, 0.23, 0) (2 valleys), at a point near k = (1, 0.23, −0.5) (2 valleys, in one spin–orbit branch, 0.11 eV lower) and at a point near k = (1, 0.23, −0.5) (2 valleys, in one spin–orbit branch, 0.14 eV lower). Here k is in the reciprocal axes of the conventional cell. Valleys with a barrier of under 15 meV between them count as one. Where the coupling parts the spins, a valley that is named for a point may lie beside it. Where two bands cross, the interpolation can make the crossing look like a valley.", "The sums count the calculated bands' states within 1.2 eV of the band edges, with BoltzTraP2's limit on the Fermi function's argument (fd._FD_XMAX) set to 60. For the second set, our script finds the mean squared velocity at each energy in bins of 0.005 meV, on up to eight randomly shifted k-meshes.", "BoltzTraP2 interpolated the bands from 952 k-points that symmetry leaves distinct, and misses further points near the edges by about 1 meV. The crystal's lattice planes lie up to 9.9 Å apart, so each k-point near a band edge was put on a line of 12 across the zone, at right angles to those planes. As a check, the sums were repeated with lines of half as many, and with a Fourier series that is smoother from one line to the next, each time with other random shifts. That changes the given tables of Seebeck coefficients and conductivities by 2% or less, with a coefficient's size taken as at least 86 μV/K and at most 500.", "The undoped values hang on the gap, and the coefficient above all on the assumption that electrons and holes have the same relaxation time. At 600 and 900 K they hold only for a perfect crystal, since a real one's defects can outnumber so few carriers. At 300 K so few carriers cross the gap that they aren't given.", "The values without an axis are for grains of all orientations side by side. In so low a symmetry the axes are the conductivity's principal ones, which are found anew at each doping and temperature. It can conduct under 5% as well along the third as it does at best, so the coefficient there is of little use, and a few carriers of the other sign can set it."]}, "run_times": {"this_property": ["r²SCAN single point, 2 runs (12 atoms): 17 s (36 k-points) and 41 s (120 k-points) on 4 vCPUs (AMD EPYC).", "r²SCAN single point with band energies (12 atoms, 36 k-points, bands at 84 k-points): 17 s on 16 vCPUs (AMD EPYC).", "r²SCAN single point with band energies, 3 runs (12 atoms, 36 k-points): from 14 s (bands at 15 k-points) to 24 s (bands at 36 k-points) on 4 vCPUs (AMD EPYC), summing to 53 s.", "r²SCAN+SOC single point with band energies, 8 runs (12 atoms, 36 k-points): from 49 s (bands at 33 k-points) to 5.2 min (bands at 160 k-points) on 16 vCPUs, summing to 23 min.", "BoltzTraP2, band interpolation and Boltzmann transport, 3 runs (12 atoms, 24 bands): from 81 s to 2.6 min (both of those: 952 irreducible k-points) on 4 vCPUs (AMD EPYC), summing to 6.1 min.", "BoltzTraP2, band interpolation and search for valleys (12 atoms, 24 bands, 478 irreducible k-points): 22 s on 4 vCPUs (AMD EPYC).", "Together these used 6.7 vCPU-hours."]}}